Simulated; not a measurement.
{"formula": "Sb(SO4)2", "space_group": "P-3m1", "property": "one free layer's structure and bands, and the energy to peel it off the crystal", "method": {"name": "r²SCAN+rVV10", "program": "dft", "known_error": "In our tests its exfoliation energies lay within the wide scatter of measurements for three crystals and 35% under the one measurement for a fourth, and of gapless layers only graphene has been compared, whose work function it put 0.3 eV too low."}, "notes": ["The layer's values leave out spin–orbit coupling.", "The shortest contact between the crystal's layers is O–O.", "The layer was relaxed with about 14 Å of vacuum between its images, keeping its symmetry, and wasn't tested for distortions or unstable vibrations. Its cell is converged to about 0.3% by its stress, with any steps made between relaxations in fixed cells.", "The space group and the ground state are the bulk crystal's, as are the sizes of the errors in the later notes, though their warnings about the method hold for the layer too."], "caution": "The crystal's structure or ground state is in some doubt; see the notes after the results.", "structure": {"free_layer": {"layer_group_in_its_standard_setting": "p-3m1", "cell": {"a": 5.285, "b": 5.285, "gamma": 120.0}, "columns": ["element", "x", "y", "height_Å"], "atoms": [["Sb", 0.0, 0.0, 0.0], ["S", 0.3333, 0.6667, -1.833], ["S", 0.6667, 0.3333, 1.833], ["O", 0.3333, 0.6667, -3.246], ["O", 0.1806, 0.3611, -1.272], ["O", 0.1806, 0.8194, -1.272], ["O", 0.6389, 0.8194, -1.272], ["O", 0.3611, 0.1806, 1.272], ["O", 0.8194, 0.1806, 1.272], ["O", 0.8194, 0.6389, 1.272], ["O", 0.6667, 0.3333, 3.246]], "relaxed_in": "r²SCAN+rVV10"}, "bulk_crystal": {"cell": {"a": 5.312, "c": 5.919}, "sites": [["Sb", "1a", 0, 0, 0], ["S", "2d", "1/3", "2/3", 0.3021], ["O", "2d", "1/3", "2/3", 0.5424], ["O", "6i", 0.1814, 0.8186, 0.21]], "relaxed_in": "r²SCAN+rVV10", "starting_structure": "a calculated one from the Alexandria database"}}, "values": {"exfoliation_energy_meV_per_Å2": 27.6, "exfoliation_energy_meV_per_atom": 61, "layer_band_gap_eV": 0.0, "layer_states_at_fermi_level_per_eV_per_atom": 0.18, "layer_work_function_eV": 7.87, "layer_magnetic_order": "none", "layer_thickness_between_outermost_nuclei_Å": 6.49, "layer_strain_when_freed_percent": -0.5, "layer_spacing_in_the_crystal_Å": 5.92, "shortest_contact_between_layers_Å": 3.04}, "ground_state": {"method": "r²SCAN+rVV10", "program": "dft", "energy_above_hull_meV_per_atom": 101, "magnetic_order": "none"}, "notes_on_the_results": {"notes": ["The remaining notes are on the crystal's structure and ground state.", "Another structure of this formula, one from the Materials Project in space group Pbca, whose strongest bonds, judged by their lengths, form a three-dimensional network, lies 64 meV per atom below the crystal.", "The ground state's Fermi level lies about 1.2 eV above a gap of about 0.6 eV, with 1 electron between them for every 11 atoms, and about 0.4 eV below a gap of about 3.3 eV, with 1 hole between them for every 11 atoms.", "By the formula's charges, its Sb has a partly filled s shell, so in the real crystal those ions may split into two valences and open a gap. In our tests BaBiO₃, SrBiO₃ and BiO₂ were metals with one Bi site, but had gaps in lower forms with two."]}, "run_times": {"this_property": ["r²SCAN+rVV10 single point, 5 runs (11 atoms, 11×11×11 k-mesh): 8 to 24 s each on 16 vCPUs (AMD EPYC), summing to 59 s.", "r²SCAN+rVV10 single point, 2 runs (11 atoms, 121 k-points, cell with vacuum): 11 to 14 s each on 4 vCPUs (AMD EPYC).", "r²SCAN+rVV10 relaxation in a fixed cell, 3 runs (11 atoms, 121 k-points, cell with vacuum, 6 steps): 7 to 11 s each on 16 vCPUs (AMD EPYC), summing to 28 s.", "r²SCAN+rVV10 single point with band energies (11 atoms, 121 k-points, bands at 79 k-points, cell with vacuum): 13 s on 16 vCPUs (AMD EPYC).", "Together these used 28 vCPU-minutes."]}}